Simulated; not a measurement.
{"reaction": "Ti(NEtMe)4 → TiH(NEtMe)3 + MeN=CHMe", "what": "β-Hydride elimination from NEtMe in tetrakis(ethylmethylamido)titanium, in the gas", "ligands": {"NEtMe": "ethylmethylamido"}, "about": "Each species is calculated as one uncharged molecule in vacuum, in its lowest form found, whatever its form in a real solid, liquid or vapour. Molecules are chosen to fill series, and some have never been made.", "series": ["β-Hydride elimination from NEtMe in M(NEtMe)4, in the gas", "β-Hydride elimination from X in TiX4, in the gas", "β-Hydride elimination from NEtMe in Ti(NEtMe)Z3, in the gas"], "method": {"program": "The DFT code, in Gaussian basis sets, with all electrons and scalar relativity (X2C).", "structures": "Shapes, conformers and spins were searched with the learned potential OrbMol-v2. The lowest few of each spin were then relaxed in PBE0-D3(BJ), which also gave the harmonic vibrations. That used x2c-TZVPPall on C and H, and the energies' basis on other atoms.", "energies": "Single points on those structures, each with a search for lower electronic states, in x2c-TZVPPall (quadruple zeta from K on) with added diffuse functions, and with no counterpoise correction. Open shells are unrestricted, and so is a singlet where that lowers it. Each species has the spin that is lowest in ωB97M-V, which is the main method. ωB97M(2) is a double hybrid.", "thermal_terms": "An ideal gas at 1 bar, of rigid rotors with PBE0-D3(BJ)'s unscaled harmonic vibrations. The entropy of modes under about 100 cm⁻¹ is damped by Grimme's formula. Only one conformer counts, so entropies and free energies of floppy molecules are rough. All the methods share these terms, and the spin–orbit shift.", "charges_and_bond_orders": "Intrinsic charges and spin populations come from the DFT code's own form of intrinsic atomic orbitals, and bond orders are Wiberg–Mayer indices in similar orbitals.", "spin_orbit_coupling": "Only degenerate radicals' first-order lowering is counted, from their PBE0 orbitals, or for a free atom from the DFT code's built-in PBE atom."}, "check_against_measurements": "This kind of step is unchecked, as the check had no such case. On 16 measured enthalpies of reductive elimination (of H2, CH4, SiH4 or a halogen, mostly from groups 13 and 14), ωB97M-V is off by a mean of 11 kJ/mol (3.7%), and passes the marks that were set beforehand.", "check_of_the_search": "Of 139 random reactions that were searched again, with 2.5 times the effort and other random starts, 0 of 263 species and 2 of 32 saddles came out over 4 kJ/mol lower. The largest fall in a barrier was 41 kJ/mol (13%). The reaction enthalpies moved by a mean of 0.1 kJ/mol (0.04%). That leaves out 1 whose repeat hadn't ended.", "products_less_reactants": {"enthalpy_at_298_K_kJ_per_mol": {"ωB97M-V": 164.7, "PBE0-D3(BJ)": 178.4, "r²SCAN-D4": 173.7, "ωB97M(2)": 171.3}, "agreement": "The 4 values agree on its sign. They span 14 kJ/mol, or 8% of ωB97M-V's.", "its_parts_kJ_per_mol": {"ωB97M-V electronic energy": 183.5, "spin–orbit shift": 0.0, "PBE0-D3(BJ) zero-point energy": -18.7, "heating to 298 K": -0.1}, "PBE0-D3(BJ)_entropy_at_298_K_J_per_mol_K": 169, "ωB97M-V_Gibbs_energy_at_1_bar_kJ_per_mol": {"298 K": 114, "500 K": 77, "700 K": 40}, "D3(BJ)_dispersion's_part_of_PBE0's_value_kJ_per_mol": 26.4}, "barrier": {"path": "One step, in the reactant's spin, in which a hydrogen moves from the ligand's β carbon to the centre, through a four-membered ring. No other mechanism was searched, and one may be faster.", "search": "It's the lowest found in 48 tries with the learned potential OrbMol-v2, refined in PBE0-D3(BJ). It was followed downhill to both sides in PBE0-D3(BJ) too.", "check_against_measurements": "This reaction counts as unchecked, as the check had too few cases like it. A check on 9 measured activation energies (of β-hydride elimination from alkyls of B, Al and Ga, and of the decay of SiH4, Si2H6 and GeH4) missed its marks, as only 5 gave a saddle in PBE0. With ωB97M-V added for such saddles, 9 of the same cases give one, and ωB97M-V is off by a mean of 10 kJ/mol (6.3%), and most on Si2H6, whose saddle lies under its products. Its changes between like molecules are 83% off, and too few are clear for a verdict.", "from_the_separate_reactants_to_the_saddle_without_tunnelling": {"enthalpy_at_298_K_kJ_per_mol": {"ωB97M-V": 177.8, "PBE0-D3(BJ)": 187.4, "r²SCAN-D4": 178.7, "ωB97M(2)": 177.4}, "agreement": "The 4 values agree on its sign. They span 10 kJ/mol, or 6% of ωB97M-V's.", "its_parts_kJ_per_mol": {"ωB97M-V electronic energy": 192.5, "spin–orbit shift": 0.0, "PBE0-D3(BJ) zero-point energy": -11.1, "heating to 298 K": -3.6}, "PBE0-D3(BJ)_entropy_at_298_K_J_per_mol_K": -32, "ωB97M-V_Gibbs_energy_at_1_bar_kJ_per_mol": {"298 K": 187, "500 K": 191, "700 K": 194}, "D3(BJ)_dispersion's_part_of_PBE0's_value_kJ_per_mol": -7.8}, "saddle_in_PBE0-D3(BJ)": {"imaginary_wavenumber_cm⁻¹": 122, "breaking": [{"bond": "C–H", "length_Å": 2.092, "order": 0.11}, {"bond": "Ti–N", "length_Å": 2.481, "order": 0.2}], "forming": [{"bond": "Ti–H", "length_Å": 1.782, "order": 0.61}], "moving_hydrogen's_intrinsic_charge_e": -0.35, "centre's_intrinsic_charge_e": 1.23, "atoms_Å": "Ti 0.000 0.000 0.000; C 3.154 0.443 0.870; C 2.209 1.560 0.582; N 1.156 1.784 1.279; C 0.544 3.089 1.137; H 2.667 -0.373 1.399; H 3.953 0.842 1.506; H 3.604 0.070 -0.048; H 1.386 0.482 -1.010; H 2.575 2.319 -0.121; H 0.915 3.740 1.933; H 0.771 3.566 0.175; H -0.535 3.011 1.248; C 0.954 -3.575 1.626; C -0.217 -2.619 1.436; N 0.143 -1.213 1.494; C 0.473 -0.831 2.850; H 1.716 -3.404 0.863; H 0.616 -4.610 1.542; H 1.423 -3.460 2.604; H -0.971 -2.829 2.212; H -0.691 -2.821 0.477; H -0.339 -1.110 3.538; H 1.382 -1.326 3.218; H 0.634 0.242 2.920; C -2.848 0.352 1.950; C -2.783 1.218 0.713; N -1.560 1.056 -0.019; C -1.473 1.878 -1.199; H -2.745 -0.703 1.692; H -3.800 0.494 2.464; H -2.043 0.602 2.643; H -3.637 0.990 0.053; H -2.909 2.276 0.996; H -0.527 1.685 -1.731; H -1.493 2.951 -0.965; H -2.289 1.669 -1.904; C -1.652 -1.064 -3.543; C -1.696 -1.419 -2.062; N -0.445 -1.246 -1.363; C 0.583 -2.155 -1.811; H -1.320 -0.034 -3.682; H -2.645 -1.169 -3.987; H -0.974 -1.714 -4.098; H -2.452 -0.808 -1.566; H -2.026 -2.466 -1.960; H 0.892 -1.966 -2.846; H 0.243 -3.200 -1.749; H 1.475 -2.059 -1.191"}}, "rates": {"method": "Transition-state theory for this one path, with no tunnelling or recrossing. It's capped where the step or its reverse would outrun the collisions of hard spheres 5 Å across. It's the forward rate alone, in the high-pressure limit, so a small molecule at a reactor's pressure can be far slower, and a surface far faster. The rates aren't checked against measurements, and an error of 10 kJ/mol changes one 8-fold at 300 °C. The methods share their entropies, whose error can be tenfold too, and isn't in the spread.", "200 °C": {"log10_of_the_rate_per_s": {"ωB97M-V": -8.1, "PBE0-D3(BJ)": -9.1, "r²SCAN-D4": -8.2, "ωB97M(2)": -8.0}, "spread_across_methods_in_powers_of_ten": 1.1, "in_ωB97M-V": {"set_by": "the saddle", "ΔH_kJ_per_mol": 177, "log10_of_the_prefactor_of_exp(−ΔH/RT)_per_s": 11.5}}, "300 °C": {"log10_of_the_rate_per_s": {"ωB97M-V": -4.5, "PBE0-D3(BJ)": -5.3, "r²SCAN-D4": -4.5, "ωB97M(2)": -4.4}, "spread_across_methods_in_powers_of_ten": 0.9, "in_ωB97M-V": {"set_by": "the saddle", "ΔH_kJ_per_mol": 177, "log10_of_the_prefactor_of_exp(−ΔH/RT)_per_s": 11.7}}, "400 °C": {"log10_of_the_rate_per_s": {"ωB97M-V": -1.9, "PBE0-D3(BJ)": -2.6, "r²SCAN-D4": -2.0, "ωB97M(2)": -1.9}, "spread_across_methods_in_powers_of_ten": 0.8, "in_ωB97M-V": {"set_by": "the saddle", "ΔH_kJ_per_mol": 177, "log10_of_the_prefactor_of_exp(−ΔH/RT)_per_s": 11.8}}}, "species": [{"species": "Ti(NEtMe)4", "name": "tetrakis(ethylmethylamido)titanium", "formula": "C12H32N4Ti", "spin": "singlet", "starts_relaxed": {"by the learned potential": 48, "by DFT, until clearly higher": 2}, "in_PBE0-D3(BJ)": {"bonds_to_the_centre": [{"ligand": "NEtMe", "count": 4, "distances_Å": {"Ti–N": 1.903}, "bond_order": 0.96, "relaxed_force_constant_N_per_m": 300, "ligand's_intrinsic_charge_e": -0.33}], "angles_degrees": {"N–Ti–N": [109, 110]}, "centre's_charge_e": {"intrinsic": 1.32, "Bader": 2.12}, "dipole_moment_D": 0.1, "highest_filled_level_eV": -5.7, "orbital_gap_eV": 5.26, "zero_point_energy_kJ_per_mol": 1155.6, "entropy_at_298_K_J_per_mol_K": 714, "strongest_harmonic_infrared_bands_[cm⁻¹,km/mol]": [[910, 160], [1018, 405], [2959, 164], [2969, 560], [3120, 181]], "atoms_Å": "Ti 0.000 0.000 0.000; C 3.824 1.124 -0.043; C 2.542 1.394 -0.819; N 1.346 1.345 -0.012; C 1.185 2.476 0.869; H 3.786 0.136 0.421; H 3.981 1.861 0.747; H 4.691 1.159 -0.706; H 2.448 0.657 -1.621; H 2.617 2.377 -1.309; H 1.965 2.529 1.641; H 1.209 3.425 0.314; H 0.224 2.422 1.387; C 0.140 -3.539 1.696; C -0.631 -2.227 1.670; N 0.192 -1.040 1.581; C 1.014 -0.799 2.735; H 0.758 -3.638 0.803; H -0.550 -4.386 1.731; H 0.790 -3.607 2.569; H -1.272 -2.167 2.564; H -1.315 -2.242 0.812; H 0.414 -0.781 3.658; H 1.794 -1.560 2.870; H 1.516 0.165 2.644; C -4.020 -0.152 0.178; C -2.849 0.539 0.865; N -1.727 0.800 -0.004; C -1.958 1.853 -0.962; H -4.423 0.451 -0.638; H -4.830 -0.333 0.887; H -3.706 -1.112 -0.237; H -3.200 1.484 1.309; H -2.505 -0.082 1.696; H -1.040 2.071 -1.518; H -2.271 2.785 -0.469; H -2.729 1.597 -1.701; C -1.557 -2.440 -2.688; C -0.692 -1.188 -2.681; N 0.198 -1.095 -1.547; C 1.332 -1.982 -1.619; H -0.953 -3.349 -2.703; H -2.205 -2.459 -3.567; H -2.189 -2.468 -1.798; H -0.107 -1.145 -3.613; H -1.345 -0.311 -2.686; H 1.948 -1.775 -2.507; H 1.047 -3.042 -1.659; H 1.973 -1.857 -0.742"}}, {"species": "TiH(NEtMe)3", "name": "tris(ethylmethylamido)hydridotitanium", "formula": "C9H25N3Ti", "spin": "singlet", "starts_relaxed": {"by the learned potential": 56, "by DFT, until clearly higher": 2}, "in_PBE0-D3(BJ)": {"bonds_to_the_centre": [{"ligand": "H", "count": 1, "distances_Å": {"Ti–H": 1.743}, "bond_order": 0.76, "relaxed_force_constant_N_per_m": 150, "ligand's_intrinsic_charge_e": -0.39}, {"ligand": "NEtMe", "count": 3, "distances_Å": {"Ti–N": 1.878}, "bond_order": 1.03, "relaxed_force_constant_N_per_m": 323, "ligand's_intrinsic_charge_e": -0.27}], "angles_degrees": {"H–Ti–N": [109], "N–Ti–N": [110]}, "centre's_charge_e": {"intrinsic": 1.21, "Bader": 2.03}, "dipole_moment_D": 2.21, "highest_filled_level_eV": -6.25, "orbital_gap_eV": 5.73, "zero_point_energy_kJ_per_mol": 884.0, "entropy_at_298_K_J_per_mol_K": 590, "strongest_harmonic_infrared_bands_[cm⁻¹,km/mol]": [[638, 221], [1011, 247], [1635, 430], [2984, 451], [3125, 196]], "atoms_Å": "Ti 0.000 0.000 0.000; H 1.710 0.310 -0.133; C -3.245 2.030 1.038; C -1.937 2.323 0.318; N -0.838 1.500 0.758; C -0.289 1.852 2.047; H -3.539 0.991 0.877; H -3.159 2.194 2.114; H -4.043 2.676 0.667; H -1.677 3.385 0.446; H -2.080 2.163 -0.754; H -1.022 1.766 2.859; H 0.550 1.191 2.297; H 0.103 2.877 2.051; C -2.352 -2.460 2.036; C -1.053 -1.708 2.287; N -0.268 -1.502 1.095; C 0.421 -2.674 0.606; H -2.170 -3.454 1.623; H -2.911 -2.585 2.966; H -2.976 -1.909 1.329; H -1.287 -0.732 2.718; H -0.455 -2.248 3.035; H -0.266 -3.484 0.327; H 1.009 -2.427 -0.285; H 1.124 -3.068 1.351; C -2.943 -1.115 -2.412; C -1.460 -1.421 -2.259; N -0.700 -0.324 -1.713; C -0.453 0.766 -2.628; H -3.474 -1.976 -2.823; H -3.379 -0.872 -1.441; H -3.114 -0.270 -3.081; H -1.342 -2.284 -1.600; H -1.042 -1.710 -3.235; H 0.146 1.545 -2.141; H 0.113 0.433 -3.507; H -1.378 1.241 -2.981"}}, {"species": "MeN=CHMe", "name": "N-methylethanimine", "formula": "C3H7N", "smiles": "CC=NC", "spin": "singlet"}], "run_times": ["search over shapes, conformers and spins, with the learned potential OrbMol-v2, 3 runs (11 to 49 atoms): 27 to 634 s each on 4 vCPUs (AMD EPYC).", "PBE0-D3(BJ) relaxations and vibrations, in the DFT code (49 atoms): 437 s on 32 vCPUs (AMD EPYC).", "single points in four functionals, with PBE0's charges and bond orders, in the DFT code, 2 runs (49 atoms): 184 to 189 s each on 32 vCPUs (AMD EPYC).", "PBE0-D3(BJ) relaxations and vibrations, in the DFT code (38 atoms): 373 s on 16 vCPUs (AMD EPYC).", "single points in four functionals, with PBE0's charges and bond orders, in the DFT code (38 atoms): 181 s on 16 vCPUs (AMD EPYC).", "PBE0-D3(BJ) relaxations and vibrations, in the DFT code (11 atoms): 15 s on 4 vCPUs (AMD EPYC).", "single points in four functionals, with PBE0's charges and bond orders, in the DFT code (11 atoms): 34 s on 4 vCPUs (AMD EPYC).", "search for the saddle point, with the learned potential OrbMol-v2 (49 atoms): 1,614 s on 4 vCPUs (Intel Xeon).", "PBE0-D3(BJ) saddle search and vibrations, in the DFT code (49 atoms): 784 s on 32 vCPUs (AMD EPYC)."]}